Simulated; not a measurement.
{"formula": "SnP2O7", "space_group": "Pa-3", "property": "Mössbauer parameters", "of": {"nucleus": "119Sn"}, "method": {"name": "r²SCAN", "program": "dft", "known_error": "In our tests its isomer shifts missed 27 measured ones by 0.12 mm/s on average, and its splittings were typically a quarter off, and too large for tin(II)."}, "notes": ["The parameters are for atoms at rest. Velocities are for the γ ray of 23.87 keV. The splitting has the sign of eQVzz, for the excited level's tabulated quadrupole moment Q of −132 mb (Stone, IAEA, INDC(NDS)-0833, 2021).", "The isomer shift is against CaSnO₃ or SnO₂, from the density at the nucleus by a straight line that is fitted to the measured shifts of 27 sites. How well it ranks similar crystals hasn't been tested.", "Spin–orbit coupling is left out, which can move the gradients at and beside Sn. In our tests it moved some heavy elements' by next to nothing, and Bi's in Bi₂Se₃ by over half.", "The remaining notes are on the crystal's structure and ground state.", "A real form can lie above another if it is made at high pressure or temperature. DFT can also misrank two forms, as r²SCAN puts rutile above anatase, and hcp Co above bcc.", "The gap in r²SCAN is typically 20 to 30% too narrow, by our tests."], "caution": "The crystal's structure or ground state is in some doubt; see the notes after the results.", "values": {"sites": {"Sn": {"isomer_shift_mm_per_s": -0.56, "quadrupole_splitting_mm_per_s": 0.11, "Vzz_1e21_V_per_m2": -1.33, "asymmetry": 0, "Vzz_axis": "along ⟨111⟩"}}}, "structure": {"cell": {"a": 8.274}, "sites": [["Sn", "4a", 0, 0, 0], ["P", "8c", 0.3898, 0.3898, 0.3898], ["O", "4b", 0.5, 0.5, 0.5], ["O", "24d", 0.053, 0.718, 0.4073]], "relaxed_in": "r²SCAN", "starting_structure": "a calculated one from the Open Quantum Materials Database"}, "ground_state": {"method": "r²SCAN", "program": "dft", "energy_above_hull_meV_per_atom": 49, "magnetic_order": "none"}, "notes_on_the_results": {"notes": ["By Löwdin's projections, Sn's valence shell holds 0.70 s and 1.35 p electrons, of which the p orbital along the axis of Vzz holds 0.46 electrons, and the two across it 0.45 each on average. These counts move charge from anions to cations, so they compare only between sites with like neighbours, and to about 0.03 electron. In our tests an imbalance of under 0.2 electron followed the gradient poorly. In a few test crystals an s electron was worth about +3.6 mm/s of shift, and a p electron −0.4.", "The remaining notes are on the crystal's structure and ground state.", "The crystal lies 49 meV per atom above another structure of this formula, one from the Materials Project in space group P-1."]}, "run_times": {"this_property": ["r²SCAN single point with electric field gradients (40 atoms, 5×5×5 k-mesh): 12 s on 16 vCPUs (Intel Xeon).", "r²SCAN single point (40 atoms, 5×5×5 k-mesh): 24 s on 16 vCPUs (Intel Xeon).", "Together these used 9.6 vCPU-minutes."]}}